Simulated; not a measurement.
{"material": "amorphous In₈₁Sn₁₉ oxide", "family": "amorphous oxide semiconductors", "design": {"base": "In", "second": "Sn", "second_percent": 19, "third": null, "third_percent": 0, "fourth": null, "fourth_percent": 0}, "nominal_atomic_percent": {"In": 31.21, "O": 61.46, "Sn": 7.32}, "method": "One cell of this glass, which learned potentials quenched from the melt and DFT then relaxed. One cell's values scatter about the glass's. Springs kept the hot anions from pairing. So fast a quench leaves more disorder than a real glass has, and the composition may really crystallise or unmix. VASP then calculated the cells in r²SCAN+rVV10 at one k-point, without spin. A cell counts as relaxed if no force is over 0.15 eV/Å. A learned potential proposes how the ions follow a strain or a field, and directions in which it slides are pinned. That can leave one cell's modulus a fifth too high. The moduli are Voigt's averages, an upper bound. Neighbours are counted within 1.32 times the cation's usual distance to its three nearest anions, and their means are over the cations. The mean bond length averages each kind of bond's median. The formation energy is from the elements' crystals and molecules, whose runs had their own cutoff and k-meshes, with no correction. The electrons' responses are plain r²SCAN's. The spectrum is of independent electrons on a finer mesh, with the empty bands raised by HSE06's shift. Tauc's line is fitted where α is 30,000 to 200,000 per cm, and no gap is given where it ends well below the cells' lowest transitions. The index is at 633 nm, from ε∞ in a finite field, with that spectrum's dispersion.", "check_against_measurements": {"summary": "Against measurements on dense films and bulk glasses of oxides and oxynitrides, this method's mean error, and its root-mean-square error in a change, were: density 1% low and 5% (45 cases); Young's modulus 18% low and 21% (29 cases); index 1% high and 3% (34 cases); dielectric constant κ 3% low and 37% (76 cases); Tauc gap 13% low and 23% (31 cases, and 1 with no value). Over amorphous materials of all sorts, they were 1% high and 2% for 50 bond lengths, and 1% high and 13% for 53 coordination numbers. No formation energy or thermal conductivity was compared.", "properties": {"density": {"bar": "met", "least_change_taken_as_resolved": "12%"}, "Young's modulus": {"bar": "missed, with an error in a change of 21% (23% among films), against a bar of 11% and 64% for predicting no change", "least_change_taken_as_resolved": "26%"}, "refractive index": {"bar": "missed, with an error in a change of 4.1% among films, against a bar of 3.5% and 19% for predicting no change", "least_change_taken_as_resolved": "7%"}, "dielectric constant κ": {"bar": "missed, with an error in a change of 37% (45% among films), against a bar of 15% and 90% for predicting no change", "least_change_taken_as_resolved": "57%"}, "mean bond length": {"bar": "missed, with an error in a change of 2.7% among films, against a bar of 2% and 22% for predicting no change", "least_change_taken_as_resolved": "4%"}, "mean coordination number": {"bar": "missed, with an error in a change of 13% (15% among films), against a bar of 10% and 69% for predicting no change", "least_change_taken_as_resolved": "17%"}}}, "atoms_in_the_cell": {"In": 32, "O": 62, "Sn": 7}, "density_g_per_cm3": 6.998, "youngs_modulus_gpa": 118.439, "mean_coordination": 5.769, "mean_bond_length_angstrom": 2.155, "formation_energy_ev_per_atom": -1.791, "bulk_modulus_gpa": 114.719, "shear_modulus_gpa": 44.595, "failures": [], "structure_from_the_learned_potential": {"cubic_cell_side_angstrom": 10.95, "positions_angstrom": {"In": [[5.098, 5.97, 7.443], [4.401, 0.717, 3.491], [6.249, 6.477, 10.888], [9.308, 3.112, 2.683], [8.78, 5.213, 7.218], [7.003, 5.588, 4.469], [3.518, 8.018, 4.7], [6.68, 3.367, 9.608], [9.19, 6.779, 2.236], [6.513, 2.797, 5.808], [1.087, 4.762, 1.841], [0.617, 2.434, 10.347], [0.07, 8.312, 6.848], [6.281, 3.753, 1.984], [0.829, 10.531, 9.575], [8.256, 8.136, 5.864], [9.5, 10.198, 0.911], [8.188, 1.007, 8.496], [0.399, 5.44, 4.945], [2.954, 8.201, 8.36], [1.01, 1.626, 3.827], [3.747, 6.531, 2.028], [0.753, 7.397, 10.621], [6.674, 0.603, 1.13], [3.544, 4.069, 4.753], [8.555, 8.301, 9.327], [3.504, 9.455, 1.101], [10.369, 2.265, 6.865], [4.107, 2.455, 8.017], [5.503, 10.538, 6.391], [3.521, 4.669, 10.324], [2.277, 10.938, 6.074]], "O": [[2.166, 5.185, 6.02], [1.415, 7.937, 5.255], [5.216, 7.24, 3.591], [2.68, 5.273, 3.285], [6.985, 9.575, 5.005], [6.264, 1.04, 4.75], [7.479, 1.599, 10.384], [1.117, 1.709, 5.954], [3.976, 1.056, 6.618], [9.189, 9.002, 7.507], [6.911, 10.398, 7.957], [4.077, 7.539, 6.599], [6.472, 7.839, 9.264], [9.858, 1.299, 3.638], [5.607, 4.102, 3.993], [2.266, 3.232, 0.671], [10.378, 1.22, 8.704], [7.532, 4.654, 0.192], [2.167, 6.033, 0.532], [3.032, 2.206, 3.992], [7.704, 9.924, 10.606], [2.554, 8.295, 2.736], [2.269, 1.115, 9.796], [9.875, 6.661, 6.016], [5.034, 1.961, 1.754], [4.894, 10.853, 10.851], [0.313, 4.418, 9.522], [4.36, 9.71, 8.217], [4.94, 5.073, 1.028], [0.274, 3.688, 3.526], [8.023, 10.292, 2.535], [10.347, 8.993, 10.161], [5.616, 5.148, 9.261], [5.366, 10.067, 2.381], [1.374, 10.536, 4.141], [4.77, 4.027, 6.526], [2.192, 8.946, 10.337], [10.259, 6.173, 0.548], [0.097, 6.512, 3.219], [10.762, 4.307, 6.796], [8.658, 3.592, 8.693], [8.107, 4.068, 5.574], [10.944, 0.584, 0.373], [10.308, 3.517, 0.842], [9.834, 9.42, 4.825], [2.522, 3.58, 8.645], [1.469, 9.736, 7.616], [0.883, 7.054, 8.386], [7.964, 7.394, 3.895], [6.989, 6.441, 6.466], [8.887, 6.263, 9.055], [3.973, 10.048, 4.973], [4.65, 7.808, 0.582], [7.437, 7.595, 1.333], [4.622, 2.754, 10.073], [7.563, 2.155, 2.267], [2.862, 0.338, 1.825], [8.179, 4.907, 2.802], [8.65, 1.184, 6.28], [6.334, 2.206, 7.82], [10.482, 8.684, 1.927], [3.23, 6.116, 8.739]], "Sn": [[1.468, 5.101, 7.932], [5.852, 9.724, 9.525], [6.64, 8.64, 2.935], [8.483, 0.085, 4.495], [9.417, 4.742, 10.316], [0.584, 8.75, 3.599], [3.527, 1.591, 0.399]]}}, "structure_relaxed_by_dft": {"cubic_cell_side_angstrom": 10.926, "positions_angstrom": {"In": [[5.098, 5.971, 7.439], [4.393, 0.713, 3.485], [6.24, 6.455, 10.858], [9.286, 3.101, 2.686], [8.763, 5.204, 7.201], [6.987, 5.575, 4.46], [3.509, 7.998, 4.689], [6.671, 3.347, 9.587], [9.171, 6.763, 2.236], [6.503, 2.783, 5.799], [1.082, 4.751, 1.839], [0.613, 2.431, 10.32], [0.067, 8.308, 6.831], [6.263, 3.739, 1.985], [0.828, 10.512, 9.546], [8.234, 8.123, 5.853], [9.485, 10.183, 0.908], [8.171, 0.971, 8.478], [0.406, 5.434, 4.934], [2.937, 8.184, 8.34], [1.013, 1.619, 3.801], [3.739, 6.522, 2.018], [0.748, 7.393, 10.614], [6.66, 0.596, 1.122], [3.541, 4.06, 4.75], [8.528, 8.284, 9.309], [3.487, 9.444, 1.095], [10.339, 2.266, 6.851], [4.099, 2.451, 8.0], [5.49, 10.515, 6.378], [3.508, 4.66, 10.305], [2.272, 10.92, 6.058]], "O": [[2.174, 5.182, 6.008], [1.415, 7.913, 5.246], [5.209, 7.212, 3.58], [2.676, 5.264, 3.284], [6.954, 9.542, 4.989], [6.264, 1.03, 4.732], [7.481, 1.59, 10.365], [1.098, 1.699, 5.929], [3.972, 1.066, 6.588], [9.165, 8.999, 7.495], [6.888, 10.348, 7.943], [4.079, 7.53, 6.585], [6.442, 7.8, 9.218], [9.84, 1.279, 3.612], [5.593, 4.086, 3.989], [2.261, 3.232, 0.678], [10.357, 1.207, 8.683], [7.516, 4.64, 0.198], [2.164, 6.027, 0.536], [3.029, 2.2, 3.992], [7.666, 9.894, 10.589], [2.55, 8.278, 2.72], [2.272, 1.115, 9.765], [9.851, 6.652, 6.004], [5.02, 1.957, 1.754], [4.872, 10.84, 10.818], [0.316, 4.414, 9.508], [4.329, 9.703, 8.201], [4.927, 5.064, 1.029], [0.275, 3.68, 3.528], [8.006, 10.259, 2.526], [10.318, 8.985, 10.133], [5.611, 5.127, 9.242], [5.344, 10.04, 2.369], [1.376, 10.511, 4.127], [4.767, 4.024, 6.525], [2.184, 8.937, 10.319], [10.236, 6.163, 0.549], [0.105, 6.501, 3.208], [10.743, 4.305, 6.782], [8.643, 3.582, 8.671], [8.103, 4.05, 5.556], [0.001, 0.591, 0.378], [10.284, 3.508, 0.845], [9.811, 9.401, 4.808], [2.507, 3.567, 8.621], [1.464, 9.723, 7.6], [0.875, 7.047, 8.371], [7.954, 7.378, 3.886], [6.979, 6.422, 6.454], [8.864, 6.253, 9.039], [3.968, 10.023, 4.959], [4.652, 7.805, 0.563], [7.418, 7.576, 1.321], [4.616, 2.753, 10.058], [7.546, 2.141, 2.269], [2.829, 0.348, 1.825], [8.162, 4.895, 2.799], [8.629, 1.172, 6.264], [6.324, 2.173, 7.808], [10.474, 8.662, 1.904], [3.226, 6.108, 8.731]], "Sn": [[1.462, 5.095, 7.914], [5.817, 9.678, 9.51], [6.625, 8.62, 2.927], [8.453, 0.088, 4.479], [9.395, 4.731, 10.297], [0.586, 8.732, 3.586], [3.515, 1.591, 0.399]]}}, "run_times": ["melt and quench on the learned potential PET-MAD-S 1.6 (with VASP's single points, to correct its pressure), 6 runs (101 to 104 atoms): 3,017 to 8,915 s each on 16 vCPUs (AMD EPYC, Intel Xeon).", "r²SCAN+rVV10 relaxation in VASP, 6 runs (101 to 104 atoms): 853 to 3,043 s each on 16 vCPUs (AMD EPYC, Intel Xeon).", "r²SCAN response to a field in VASP, 4 runs (101 to 104 atoms): 3,314 to 3,785 s each on 16 vCPUs (AMD EPYC).", "r²SCAN+rVV10 force constants in VASP, 4 runs (101 to 104 atoms): 1,219 to 1,305 s each on 16 vCPUs (AMD EPYC, Intel Xeon).", "r²SCAN+rVV10 elastic constants in VASP, 6 runs (101 to 104 atoms): 1,345 to 2,197 s each on 16 vCPUs (AMD EPYC, Intel Xeon).", "HSE06 levels in VASP, 4 runs (101 to 104 atoms): 330 to 867 s each on 16 vCPUs (AMD EPYC).", "r²SCAN optical spectrum in VASP, 4 runs (101 to 104 atoms): 1,827 to 3,346 s each on 16 vCPUs (AMD EPYC, Intel Xeon)."]}